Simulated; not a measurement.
{"formula": "GdCu2ScO4", "space_group": "P-3m1", "property": "relaxed structure and formation energy", "method": {"name": "r²SCAN", "program": "dft", "known_error": "On oxides and halides in our tests, it missed measured formation enthalpies by 0.07 eV per atom and volumes by 1% on average. Its competing phases and elements may have used any of our builds. Put on one zero, their energies agreed within 0.13 meV per atom in nine of ten, but about one magnetic run in fifty ended in another state."}, "notes": ["A learned potential took the relaxation's first steps, and DFT finished it. No distortion of lower symmetry was looked for, except any that an order of spins or orbitals brings, so the crystal may be unstable against one.", "The hull is built from a list of measured and predicted phases of these elements, in the same method. Most of those were relaxed by a learned potential and then loosely by DFT, which in a few left the potential's cell as it was.", "In our tests the cohesive energies of 22 transition metals missed by 0.4 eV per atom on average, and a compound carries its elements' errors in proportion.", "A label such as O1 counts that element's sites, in the structure's order.", "Our list of phases has no other structure of this formula, so none was compared.", "r²SCAN binds monovalent Cu in oxides too weakly against divalent Cu and the metal, by about 0.1 eV for each Cu atom in our test against measurement. So it makes Cu₂O unstable against CuO and Cu, though the real one is stable.", "Its gap is called direct or indirect in the zone of the magnetic cell, which is twice as large as the crystal's primitive cell and folds its bands.", "The gap in r²SCAN is typically 20 to 30% too narrow, by our tests.", "r²SCAN can choose the wrong magnetic order, or give one to a crystal that really has none."], "values": {"formation_energy_eV_per_atom": -2.483, "energy_above_hull_meV_per_atom": 85, "cohesive_energy_eV_per_atom": 5.88, "band_gap_eV": 2.64, "gap_is_direct": false, "least_direct_gap_eV": 2.66, "density_g_per_cm3": 5.67, "volume_Å3_per_atom": 14.39, "magnetic_order": "antiferromagnetic", "kind_of_order_is_decided_in_this_method": true, "net_moment_μB_per_formula_unit": 0.0, "dimensions_of_bonding": 3, "is_polar": false, "nearest_neighbours_Å": {"Cu–O": 1.81, "Sc–O": 2.18, "Gd–O": 2.27}, "neighbours": {"Gd": "6 O at 2.27 Å [GdO₆ octahedron, angles 83 to 97°]", "Cu": "2 O at 1.81 Å (180° apart)", "Sc": "6 O at 2.18 Å", "O1": "1 Cu at 1.81 Å and 3 Gd at 2.27 Å", "O2": "1 Cu at 1.81 Å and 3 Sc at 2.18 Å"}, "shortest_distances_of_other_pairs_Å": {"Cu–Sc": 3.38, "Gd–Gd": 3.42, "Cu–Cu": 3.42, "Sc–Sc": 3.42, "Gd–Cu": 3.54}, "lowest_mixture_of_other_formulas": [{"formula": "GdScO3", "space_group": "Pnma", "share_of_atoms": 0.625, "formation_energy_eV_per_atom": -3.801, "structure_is_from": "the Materials Project"}, {"formula": "CuO", "space_group": "C2/c", "share_of_atoms": 0.25, "formation_energy_eV_per_atom": -0.771, "structure_is_from": "the Materials Project"}, {"formula": "Cu", "share_of_atoms": 0.125}], "energy_above_that_mixture_meV_per_atom": 85}, "structure": {"cell": {"a": 3.42, "c": 11.366}, "sites": [["Gd", "1a", 0, 0, 0], ["Cu", "2d", "1/3", "2/3", 0.2589], ["Sc", "1b", 0, 0, 0.5], ["O", "2d", "1/3", "2/3", 0.0994], ["O", "2d", "1/3", "2/3", 0.418]], "relaxed_in": "r²SCAN", "before_relaxation": {"source": "a calculated one from the Open Quantum Materials Database", "space_group": "P-3m1", "cell": {"a": 3.389, "c": 11.427}, "sites": [["Gd", "1a", 0, 0, 0], ["Cu", "2d", "1/3", "2/3", 0.2584], ["Sc", "1b", 0, 0, 0.5], ["O", "2d", "1/3", "2/3", 0.0995], ["O", "2d", "1/3", "2/3", 0.4169]]}}, "notes_on_the_results": {"notes": ["Through its 6 O, Gd shares edges with 6 Gd. Through its 6 O, Sc shares edges with 6 Sc. That count leaves out Cu.", "The formation energy is relative to ferromagnetic hcp Gd, fcc Cu, hcp Sc (ferromagnetic in r²SCAN, unlike the real metal; the moments lower that metal by about 40 meV per Sc atom) and O₂ molecules."]}, "run_times": {"relaxation_and_ground_state": ["The learned potential PET-OMat, first guess at the structure, which DFT may not use (8 atoms): 6 s on 4 vCPUs (AMD EPYC).", "r²SCAN single point, 8 runs (spin-polarised): from 5 s (8 atoms, 72 k-points, light settings) to 21 s (8 atoms, 450 k-points) on 4 vCPUs (Intel Xeon), summing to 1.7 min.", "r²SCAN single point, 3 runs (spin-polarised): from 12 s to 17 s (both of those: 32 atoms, 24 k-points, light settings) on 16 vCPUs, summing to 43 s.", "r²SCAN relaxation (8 atoms, 98 k-points, spin-polarised, 5 steps): 18 s on 4 vCPUs (Intel Xeon).", "r²SCAN single point with band energies, 2 runs (16 atoms, 288 k-points, spin-polarised): 36 s (bands at 24 k-points) and 53 s (bands at 87 k-points) on 16 vCPUs (Intel Xeon).", "Together these used 44 vCPU-minutes."]}}